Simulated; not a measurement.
{"formula": "CuPdSbSe3", "space_group": "P2_12_12_1", "property": "orbital make-up of the electronic states", "method": {"name": "r²SCAN, with Löwdin's projections of the states", "program": "our DFT code", "known_error": "In our tests on 61 crystals, our DFT code and VASP agreed within 0.05 eV on a centre and 1 point on a share nine times in ten, but another choice of orbitals often changes a share by 10 to 60% of itself, and typically moves a centre by 0.1 eV, or by 0.3 for an early metal's d and 0.7 for a metal's p."}, "notes": ["Our DFT code projects the states on free atoms' orbitals, made orthogonal by Löwdin's method, and our own script averages over energy, so counts and shares are approximate.", "A shell's centre is the mean energy of the middle 80% of its filled states, over all its element's atoms, and its marks are the means around their 10% and 90% points. Its count includes its share of the bonds, so a formally empty shell has one too.", "Energies are from the valence-band top, and states are counted down to −12 eV, or −17 for Sb 5s, Sb 5p and Se 4p. A shell may have gaps between its marks, so its centre is a mean and needn't be a level. Weight in a distant band can pull a mark far out, and the centre too.", "The shares of the highest filled and the lowest empty state are means over any states that are degenerate with them. Those within 0.3 eV can differ, since a flatter band nearby can outweigh that state.", "The rest of the states lies in shells that aren't named, such as most elements' outer s, or in no orbital, as between the atoms. Most metals' empty p shells aren't projected on, so their neighbours' counts and shares take in part of that weight.", "These states are calculated without spin–orbit coupling, which would split Sb 5p and Se 4p.", "The remaining notes are on the crystal's structure and ground state.", "r²SCAN puts Cu's and Ag's filled d levels too high, so such a compound's gap is typically 0.6 to 1.1 eV too narrow, and can close."], "values": {"filled_shells": {"Cu 3d": {"electrons_per_atom": 9.7, "centre_eV": -2.03, "lower_mark_eV": -3.6, "upper_mark_eV": -0.7}, "Pd 4d": {"electrons_per_atom": 9.0, "centre_eV": -2.83, "lower_mark_eV": -5.0, "upper_mark_eV": -1.4}, "Sb 5s": {"electrons_per_atom": 1.9, "centre_eV": -8.77, "lower_mark_eV": -12.5, "upper_mark_eV": -2.7}, "Sb 5p": {"electrons_per_atom": 2.6, "centre_eV": null, "lower_mark_eV": null, "upper_mark_eV": -1.1}, "Se 4p": {"electrons_per_atom": 4.5, "centre_eV": -3.44, "lower_mark_eV": -5.8, "upper_mark_eV": -0.7}}, "shares_within_0.3_eV_of_the_valence_band_top_percent": {"Se 4p": 50, "Cu 3d": 30, "Pd 4d": 9, "Sb 5p": 5, "Sb 5s": 2, "the rest": 5}, "shares_within_0.3_eV_of_the_conduction_band_bottom_percent": {"Se 4p": 38, "Sb 5p": 22, "Pd 4d": 21, "Cu 3d": 6, "the rest": 13}, "shares_of_the_highest_filled_state_percent": {"Se 4p": 53, "Cu 3d": 26, "Pd 4d": 10, "Sb 5s": 4, "Sb 5p": 3, "the rest": 4}, "shares_of_the_lowest_empty_state_percent": {"Se 4p": 29, "Sb 5p": 26, "Pd 4d": 21, "Cu 3d": 5, "the rest": 19}}, "structure": {"cell": {"a": 5.195, "b": 7.931, "c": 13.363}, "sites": [["Cu", "4a", 0.0316, 0.1141, 0.4377], ["Pd", "4a", 0.009, 0.6344, 0.7503], ["Sb", "4a", 0.0531, 0.1247, 0.1314], ["Se", "4a", 0.2192, 0.1339, 0.9138], ["Se", "4a", 0.2316, 0.6303, 0.9155], ["Se", "4a", 0.2504, 0.6183, 0.2039]], "relaxed_in": "r²SCAN", "starting_structure": "a calculated one from the Open Quantum Materials Database"}, "ground_state": {"method": "r²SCAN", "program": "our DFT code", "energy_above_hull_meV_per_atom": 0, "magnetic_order": "none"}, "notes_on_the_results": {"notes": ["Part of Sb 5p lies far down, among the s bands, which pull its lower mark down to −9.8 eV, and can pull its centre too, which comes out at −3.73 eV, so neither is given as a value."]}, "run_times": {"this_property": ["Our DFT code, r²SCAN single point with density of states (24 atoms, 72 k-points, 385-point k-mesh for the density of states): 3.1 min on 16 vCPUs (AMD EPYC)."]}}